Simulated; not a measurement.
{"series": "on α-cristobalite SiO₂(101) with 4.9 single silanols per nm²: first MCl₄ binds at O–H and loses Cl as HCl; and in this step an H atom takes the grafted group's Cl, as HCl", "what_changes": "the central atom M", "about": "These values are gathered from the members' own records, and the series may have further members that aren't given here. A pair of members is compared in the methods that have both. The methods disagree on it if two put it in opposite orders, each by more than any stated margin, and it's otherwise too close to tell if one is within that margin. Signs are counted likewise. A percentage is null where the mean size is within the margin. Agreement between methods doesn't show that they're right.", "quantities": [{"quantity": "the largest rise on the whole way from the reactants to the products, any desorption included, in eV", "methods_and_checks": [{"for": ["Hf"], "about": "Plane-wave PAW DFT on slabs in the DFT code, with no zero-point terms. A learned potential proposed the structures, r²SCAN+rVV10 converged them, and any other method is a single point on those. This sort of step hasn't been checked against measurements. Where 17 of our saddles' energies from the gas were set against experiments, mostly for small molecules on silicon and metals, r²SCAN+rVV10 was off by 0.38 eV on average (70% of their mean size), and too low in 16. On the same structures the error was 0.30 eV (55%) in rev-vdW-DF2, 0.28 eV (51%) in RPBE. RPBE has no dispersion term, so can put a state that dispersion binds, as it does a large adsorbed molecule, far too high. The methods' agreement is therefore also counted without it."}, {"for": ["Si"], "about": "Plane-wave PAW DFT on slabs in the DFT code, with no zero-point terms. A learned potential proposed the structures, r²SCAN+rVV10 converged them, and any other method is a single point on those. This sort of step hasn't been checked against measurements. Where 17 of our saddles' energies from the gas were set against experiments, mostly for small molecules on silicon and metals, r²SCAN+rVV10 was off by 0.38 eV on average (70% of their mean size), and too low in 16. On the same structures the error was 0.30 eV (55%) in rev-vdW-DF2, 0.28 eV (51%) in RPBE. RPBE has no dispersion term, so can put a state that dispersion binds, as it does a large adsorbed molecule, far too high. The methods' agreement is therefore also counted without it. A value “on a cluster” is a hybrid's on the slab, corrected to the named method on a cluster that is cut from it, and so isn't independent of that hybrid's."}], "members": [{"member": "Hf", "note": "No saddle was found. Its own record lists a doubt. Its radical was aimed by rule, with no wider search.", "r²SCAN+rVV10": 0.86, "HSE06-D3(BJ)": 0.83, "rev-vdW-DF2": 0.73, "RPBE": 0.68}, {"member": "Si", "note": "Its radical was aimed by rule, with no wider search.", "r²SCAN+rVV10": 0.58, "CCSD(T) on a cluster": 0.89, "HSE06-D3(BJ)": 0.68, "rev-vdW-DF2": 0.4, "RPBE": 0.5, "ωB97M-V": 0.88}], "agreement": {"margin": 0.03, "all methods but RPBE and CCSD(T) on a cluster": {"on_each_member's_sign": {"agree": 2, "disagree": 0}, "on_each_pair's_order": {"agree": 1, "disagree": 0}}, "all methods": {"on_each_member's_sign": {"agree": 2, "disagree": 0}, "on_each_pair's_order": {"agree": 1, "disagree": 0}}, "HSE06-D3(BJ) against r²SCAN+rVV10": {"on_each_member's_sign": {"agree": 2, "disagree": 0}, "on_each_pair's_order": {"agree": 1, "disagree": 0}, "mean_difference": 0.035, "mean_absolute_difference_as_percent_of_the_mean_size": 9.0, "mean_absolute_difference_in_changes_between_members_as_percent_of_their_mean_size": 46.4}, "rev-vdW-DF2 against r²SCAN+rVV10": {"on_each_member's_sign": {"agree": 2, "disagree": 0}, "on_each_pair's_order": {"agree": 1, "disagree": 0}, "mean_difference": -0.155, "mean_absolute_difference_as_percent_of_the_mean_size": 21.5, "mean_absolute_difference_in_changes_between_members_as_percent_of_their_mean_size": 17.9}, "RPBE against r²SCAN+rVV10": {"on_each_member's_sign": {"agree": 2, "disagree": 0}, "on_each_pair's_order": {"agree": 1, "disagree": 0}, "mean_difference": -0.13, "mean_absolute_difference_as_percent_of_the_mean_size": 18.1, "mean_absolute_difference_in_changes_between_members_as_percent_of_their_mean_size": 35.7}}}, {"quantity": "the adsorption energy, in eV", "methods_and_checks": [{"for": ["Hf"], "about": "Plane-wave PAW DFT on slabs in the DFT code, with no zero-point terms. A learned potential proposed the structures, r²SCAN+rVV10 converged them, and any other method is a single point on those. This sort of step hasn't been checked against measurements. Where 17 of our saddles' energies from the gas were set against experiments, mostly for small molecules on silicon and metals, r²SCAN+rVV10 was off by 0.38 eV on average (70% of their mean size), and too low in 16. On the same structures the error was 0.30 eV (55%) in rev-vdW-DF2, 0.28 eV (51%) in RPBE. RPBE has no dispersion term, so can put a state that dispersion binds, as it does a large adsorbed molecule, far too high. The methods' agreement is therefore also counted without it."}, {"for": ["Si"], "about": "Plane-wave PAW DFT on slabs in the DFT code, with no zero-point terms. A learned potential proposed the structures, r²SCAN+rVV10 converged them, and any other method is a single point on those. This sort of step hasn't been checked against measurements. Where 17 of our saddles' energies from the gas were set against experiments, mostly for small molecules on silicon and metals, r²SCAN+rVV10 was off by 0.38 eV on average (70% of their mean size), and too low in 16. On the same structures the error was 0.30 eV (55%) in rev-vdW-DF2, 0.28 eV (51%) in RPBE. RPBE has no dispersion term, so can put a state that dispersion binds, as it does a large adsorbed molecule, far too high. The methods' agreement is therefore also counted without it. A value “on a cluster” is a hybrid's on the slab, corrected to the named method on a cluster that is cut from it, and so isn't independent of that hybrid's."}], "members": [{"member": "Hf", "note": "Its own record lists a doubt. Its radical was aimed by rule, with no wider search.", "r²SCAN+rVV10": -0.01, "HSE06-D3(BJ)": 0.01, "rev-vdW-DF2": -0.01, "RPBE": 0.04}, {"member": "Si", "note": "Its radical was aimed by rule, with no wider search.", "r²SCAN+rVV10": -0.09, "CCSD(T) on a cluster": 0.01, "HSE06-D3(BJ)": -0.05, "rev-vdW-DF2": -0.08, "RPBE": 0.07, "ωB97M-V": 0.01}], "agreement": {"margin": 0.03, "all methods but RPBE and CCSD(T) on a cluster": {"on_each_member's_sign": {"agree": 0, "disagree": 0, "too_close_to_tell": 2}, "on_each_pair's_order": {"agree": 1, "disagree": 0}}, "all methods": {"on_each_member's_sign": {"agree": 0, "disagree": 1, "too_close_to_tell": 1}, "on_each_pair's_order": {"agree": 0, "disagree": 0, "too_close_to_tell": 1}}, "HSE06-D3(BJ) against r²SCAN+rVV10": {"on_each_member's_sign": {"agree": 1, "disagree": 0, "too_close_to_tell": 1}, "on_each_pair's_order": {"agree": 1, "disagree": 0}, "mean_difference": 0.03, "mean_absolute_difference_as_percent_of_the_mean_size": 60.0, "mean_absolute_difference_in_changes_between_members_as_percent_of_their_mean_size": 25.0}, "rev-vdW-DF2 against r²SCAN+rVV10": {"on_each_member's_sign": {"agree": 1, "disagree": 0, "too_close_to_tell": 1}, "on_each_pair's_order": {"agree": 1, "disagree": 0}, "mean_difference": 0.005, "mean_absolute_difference_as_percent_of_the_mean_size": 10.0, "mean_absolute_difference_in_changes_between_members_as_percent_of_their_mean_size": 12.5}, "RPBE against r²SCAN+rVV10": {"on_each_member's_sign": {"agree": 0, "disagree": 1, "too_close_to_tell": 1}, "on_each_pair's_order": {"agree": 0, "disagree": 0, "too_close_to_tell": 1}, "mean_difference": 0.105, "mean_absolute_difference_as_percent_of_the_mean_size": 210.0, "mean_absolute_difference_in_changes_between_members_as_percent_of_their_mean_size": 137.5}}}, {"quantity": "the reaction energy, in eV", "methods_and_checks": [{"for": ["Hf"], "about": "Plane-wave PAW DFT on slabs in the DFT code, with no zero-point terms. A learned potential proposed the structures, r²SCAN+rVV10 converged them, and any other method is a single point on those. This sort of step hasn't been checked against measurements. Where 17 of our saddles' energies from the gas were set against experiments, mostly for small molecules on silicon and metals, r²SCAN+rVV10 was off by 0.38 eV on average (70% of their mean size), and too low in 16. On the same structures the error was 0.30 eV (55%) in rev-vdW-DF2, 0.28 eV (51%) in RPBE. RPBE has no dispersion term, so can put a state that dispersion binds, as it does a large adsorbed molecule, far too high. The methods' agreement is therefore also counted without it."}, {"for": ["Si"], "about": "Plane-wave PAW DFT on slabs in the DFT code, with no zero-point terms. A learned potential proposed the structures, r²SCAN+rVV10 converged them, and any other method is a single point on those. This sort of step hasn't been checked against measurements. Where 17 of our saddles' energies from the gas were set against experiments, mostly for small molecules on silicon and metals, r²SCAN+rVV10 was off by 0.38 eV on average (70% of their mean size), and too low in 16. On the same structures the error was 0.30 eV (55%) in rev-vdW-DF2, 0.28 eV (51%) in RPBE. RPBE has no dispersion term, so can put a state that dispersion binds, as it does a large adsorbed molecule, far too high. The methods' agreement is therefore also counted without it. A value “on a cluster” is a hybrid's on the slab, corrected to the named method on a cluster that is cut from it, and so isn't independent of that hybrid's."}], "members": [{"member": "Hf", "note": "Its own record lists a doubt. Its radical was aimed by rule, with no wider search.", "r²SCAN+rVV10": 0.78, "HSE06-D3(BJ)": 0.77, "rev-vdW-DF2": 0.6, "RPBE": 0.42, "ωB97M-V": 0.74}, {"member": "Si", "note": "Its radical was aimed by rule, with no wider search.", "r²SCAN+rVV10": 0.26, "CCSD(T) on a cluster": 0.35, "HSE06-D3(BJ)": 0.31, "rev-vdW-DF2": 0.06, "RPBE": -0.07, "ωB97M-V": 0.4}], "agreement": {"margin": 0.03, "all methods but RPBE and CCSD(T) on a cluster": {"on_each_member's_sign": {"agree": 2, "disagree": 0}, "on_each_pair's_order": {"agree": 1, "disagree": 0}}, "all methods": {"on_each_member's_sign": {"agree": 1, "disagree": 1}, "on_each_pair's_order": {"agree": 1, "disagree": 0}}, "HSE06-D3(BJ) against r²SCAN+rVV10": {"on_each_member's_sign": {"agree": 2, "disagree": 0}, "on_each_pair's_order": {"agree": 1, "disagree": 0}, "mean_difference": 0.02, "mean_absolute_difference_as_percent_of_the_mean_size": 5.8, "mean_absolute_difference_in_changes_between_members_as_percent_of_their_mean_size": 11.5}, "rev-vdW-DF2 against r²SCAN+rVV10": {"on_each_member's_sign": {"agree": 2, "disagree": 0}, "on_each_pair's_order": {"agree": 1, "disagree": 0}, "mean_difference": -0.19, "mean_absolute_difference_as_percent_of_the_mean_size": 36.5, "mean_absolute_difference_in_changes_between_members_as_percent_of_their_mean_size": 3.8}, "ωB97M-V against r²SCAN+rVV10": {"on_each_member's_sign": {"agree": 2, "disagree": 0}, "on_each_pair's_order": {"agree": 1, "disagree": 0}, "mean_difference": 0.05, "mean_absolute_difference_as_percent_of_the_mean_size": 17.3, "mean_absolute_difference_in_changes_between_members_as_percent_of_their_mean_size": 34.6}, "RPBE against r²SCAN+rVV10": {"on_each_member's_sign": {"agree": 1, "disagree": 1}, "on_each_pair's_order": {"agree": 1, "disagree": 0}, "mean_difference": -0.345, "mean_absolute_difference_as_percent_of_the_mean_size": 66.3, "mean_absolute_difference_in_changes_between_members_as_percent_of_their_mean_size": 5.8}}}]}